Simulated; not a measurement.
{"formula": "ScCo12B6", "space_group": "R-3m", "property": "electric field gradients and quadrupole couplings", "method": {"name": "r²SCAN", "program": "dft", "known_error": "In our tests on 74 crystals, none a known magnet or with a U, 83 quadrupole couplings lay typically 10% from the measured ones, but small ones can be far off, and in four salts with nearly degenerate d orbitals Fe's Mössbauer splittings were mostly 1.6 to 3 times too large."}, "notes": ["The gradients are for atoms at rest. Vzz is the tensor's principal value of largest size. A coupling is the size of eQVzz/h, for the isotope's tabulated quadrupole moment Q (Stone, IAEA, INDC(NDS)-0833, 2021). A site's number counts its element's sites in the structure's order.", "The gradients are those of the magnetic state, whose order, uneven filling of the orbitals or slight distortion can give a site a gradient or an asymmetry that the structure's symmetry forbids. Where it makes a site's atoms differ, the largest is given. An NQR line leaves out the hyperfine field of that order, which would split it.", "The remaining notes are on the crystal's structure and ground state.", "r²SCAN puts the magnetic metals Cr, Fe and Co too low in energy beside many of their compounds, so one that has been made can seem unstable, most of all where that element is among its competing phases.", "r²SCAN can give a metal moments that are too large, or that the real one lacks, and can choose the wrong order."], "caution": "Some of these results are doubtful; see the notes after them.", "values": {"sites": {"Sc": {"Vzz_1e21_V_per_m2": -2.24, "asymmetry": 0.0, "isotope": "45Sc", "quadrupole_coupling_size_MHz": 11.9, "highest_NQR_line_MHz": 2.55}, "Co1": {"Vzz_1e21_V_per_m2": 2.86, "asymmetry": 0.78, "isotope": "59Co", "quadrupole_coupling_size_MHz": 29.1, "highest_NQR_line_MHz": 5.82}, "Co2": {"Vzz_1e21_V_per_m2": -3.59, "asymmetry": 0.1, "isotope": "59Co", "quadrupole_coupling_size_MHz": 36.5, "highest_NQR_line_MHz": 7.8}, "B": {"Vzz_1e21_V_per_m2": 0.8, "asymmetry": 0.67, "Vzz_axis": "at 70° to its shortest bond (to Co)", "isotope": "11B", "quadrupole_coupling_size_MHz": 0.784, "highest_NQR_line_MHz": 0.421}}}, "structure": {"cell": {"a": 9.304, "c": 7.289}, "sites": [["Sc", "3a", 0, 0, 0], ["Co", "18g", 0.3685, 0, 0.5], ["Co", "18h", 0.0896, 0.9104, 0.3628], ["B", "18h", 0.151, 0.849, 0.6161]], "relaxed_in": "r²SCAN", "starting_structure": "a calculated one from the Alexandria database"}, "ground_state": {"method": "r²SCAN", "program": "dft", "energy_above_hull_meV_per_atom": 66, "magnetic_order": "ferromagnetic", "kind_of_order_is_decided_in_this_method": false}, "notes_on_the_results": {"notes": ["By Löwdin's projections, B's p orbital along the axis of Vzz holds 0.92 electrons, and the two across it 0.97 each on average. These counts move charge from anions to cations, so they compare only between sites with like neighbours, and to about 0.03 electron. In our tests an imbalance of under 0.2 electron followed the gradient poorly.", "At Sc, Co1 and Co2, a coarser mesh of k-points may change the gradient by up to a quarter, or by 0.04 × 10²¹ V/m² where it is small.", "The remaining notes are on the crystal's structure and ground state.", "The magnetic order is undecided, since the lowest states are too close to rank with confidence."]}, "run_times": {"this_property": ["r²SCAN single point with electric field gradients, 2 runs (19 atoms, spin-polarised): 74 s (540 k-points) and 76 s (11×11×11 k-mesh) on 16 vCPUs.", "r²SCAN single point (19 atoms, 1,024 k-points, spin-polarised): 75 s on 16 vCPUs (AMD EPYC).", "Together these used 60 vCPU-minutes."]}}